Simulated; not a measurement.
{"conductor": "Ta (bcc)", "space_group": "Im-3m (229)", "shape": "a free-standing wire along [111]", "atoms_in_the_bare_cut's_repeat": "Ta19", "nominal_diameter_nm_at_r²SCAN's_lattice": 1.24, "series": ["The wires of Ta (bcc) along [111]", "Conductors' bare wires of about 1.25 nm in diameter"], "about": "The ballistic conductance counts the channels that are open along the current, with the atoms at rest. It's the most that this perfect periodic structure could pass, with ideal contacts, and isn't a resistivity: a real line conducts far less once it's longer than a mean free path, and roughness can scatter its surface's states most.", "method": "Plane-wave PAW DFT in VASP, in r²SCAN, PBEsol, RPBE and PBEsol+SOC, at 450 eV, with the datasets Ta_pv, about 11 Å of vacuum and no dipole correction. The structure is r²SCAN's, and in PBEsol and RPBE it's scaled evenly to that method's own bulk volume, without being relaxed again. PBEsol+SOC adds spin–orbit coupling to PBEsol's converged potential, without further self-consistency. The self-consistent run, which gives the work function, has a Gaussian smearing of 0.06 eV, and k-points that span 60 Å or more. In its fixed potential we took the bands and their slopes at 66 k-points in r²SCAN, on a mesh that is 3 times as fine near the Fermi level. Our own script then continued each level linearly across its cell of that mesh, found the chemical potential at 300 K, and averaged the number of open channels over the electrons' energies. The bulk's values are calculated likewise, along the same direction. The nominal diameter and cross-section are those of a cylinder that holds the conductor's atoms at the bulk's mean volume for an atom. The excess energy is at 0 K, over as much of the bulk crystal as its atoms make. 1 fΩ m² is 10⁻¹⁵ Ω m², and one quantum is 77.5 µS.", "structure_found_by": "Of the round cuts of about this diameter through the crystal, we took the one that breaks the fewest bonds for its girth, by a count of bonds and not by DFT. It keeps r²SCAN's bulk lattice along its axis, in the shortest repeat. PBEsol relaxed all its atoms, both as cut and from a shaken start with no symmetry. The shaken one ended no lower, to within 7 meV, so r²SCAN then relaxed the other. Longer repeats and other packings weren't searched, so it needn't be the lowest form, and a real wire might reconstruct or break up. r²SCAN's relaxation has 0.1 eV of smearing, and k-points that span 40 Å or more. With those it also tried a start with parallel moments and one with mixed signs. The cell is 0.033 eV lower with moments, so it was relaxed again with them, and the other methods start from those. Each method's final run also started from larger moments, whose state is taken, with no further relaxation, if it's over 3 meV lower. r²SCAN was also searched again with its final run's settings, from parallel and mixed moments, and the lowest settled state is taken if it's over 3 meV lower, in that method alone and with no further relaxation. Another magnetic order may be lower still.", "tests": "Our sums gave free electrons' exact conductance within 1% in one, two and three dimensions, but they can miscount at a node or a small gap, usually upwards, unless the mesh there is very fine. Several metals' bulk conductances are within about 1% of those that a second code, our DFT code, gave by another method, and CoSi's and CuAl2's within 3%. A finer mesh moved most tested bulks' by at most about 1%. In six wires, of Cu, Ru, Mo, NiAl, CoSi and NbAs, a cutoff of 600 eV, 5 Å more vacuum or denser k-points in the self-consistent run moved r²SCAN's conductance by at most 1.3%, its excess energy by 0.2% and its work function by 0.09 eV (2%). Two other settings matter more. ", "lab_check": "The conductance hasn't been checked against measurements. The work functions missed our check, on 24 clean faces of ten elements, in films of 1.5 nm or more, against Derry, Kern and Worth's recommended values (as arXiv:1902.07811 quotes them). On average r²SCAN's were 0.28 eV (5.9%) off, PBEsol's 0.20 eV (4.2%) and RPBE's 0.41 eV (8.7%), mostly too low, where our mark was 5%. Their changes between faces were 38 to 43% off, against a mark of 35%, though about 89% had the right sign.", "doubts": ["Some of these results are doubtful; see the notes after them."], "results": {"r²SCAN": {"ballistic_conductance_along": {"[111]": {"in_quanta_of_2e2_over_h": 11.6, "per_area_of_the_cross_section_per_fOhm_m2": 0.745, "the_bulk's_per_fOhm_m2": 1.71, "over_the_bulk's": 0.437, "quanta_with_the_chemical_potential_shifted_by_eV": {"-0.2": 11.3, "-0.1": 10.9, "+0.1": 11.3, "+0.2": 10.5}, "percent_in_the_up_spin": 53, "conductivity_over_the_bulk's_if_all_states_had_one_lifetime": 0.197}}, "density_of_states_at_the_chemical_potential_per_eV_and_atom_of_the_conductor": 1.15, "the_bulk's_density_of_states": 1.22, "work_function_eV": 4.27, "excess_energy_eV_per_atom": 0.983, "excess_energy_per_nominal_surface_J_m2": 2.69, "moments_in_the_atoms'_spheres_muB": {"least": -0.3, "most": 0.28, "sum": 0.24}}, "PBEsol": {"lengths_scaled_by": 0.992, "ballistic_conductance_along": {"[111]": {"in_quanta_of_2e2_over_h": 13.6, "per_area_of_the_cross_section_per_fOhm_m2": 0.894, "the_bulk's_per_fOhm_m2": 1.8, "over_the_bulk's": 0.497, "quanta_with_the_chemical_potential_shifted_by_eV": {"-0.2": 12.3, "-0.1": 15.9, "+0.1": 14.0, "+0.2": 12.0}, "conductivity_over_the_bulk's_if_all_states_had_one_lifetime": 0.268}}, "density_of_states_at_the_chemical_potential_per_eV_and_atom_of_the_conductor": 1.51, "the_bulk's_density_of_states": 1.26, "work_function_eV": 4.29, "excess_energy_eV_per_atom": 0.995, "excess_energy_per_nominal_surface_J_m2": 2.77, "moments_in_the_atoms'_spheres_muB": "none"}, "RPBE": {"lengths_scaled_by": 1.0092, "ballistic_conductance_along": {"[111]": {"in_quanta_of_2e2_over_h": 13.8, "per_area_of_the_cross_section_per_fOhm_m2": 0.876, "the_bulk's_per_fOhm_m2": 1.69, "over_the_bulk's": 0.518, "quanta_with_the_chemical_potential_shifted_by_eV": {"-0.2": 12.8, "-0.1": 14.7, "+0.1": 14.4, "+0.2": 12.2}, "conductivity_over_the_bulk's_if_all_states_had_one_lifetime": 0.282}}, "density_of_states_at_the_chemical_potential_per_eV_and_atom_of_the_conductor": 1.45, "the_bulk's_density_of_states": 1.33, "work_function_eV": 4.05, "excess_energy_eV_per_atom": 0.876, "excess_energy_per_nominal_surface_J_m2": 2.35, "moments_in_the_atoms'_spheres_muB": "none"}, "PBEsol+SOC": {"lengths_scaled_by": 0.992, "ballistic_conductance_along": {"[111]": {"in_quanta_of_2e2_over_h": 13.7, "per_area_of_the_cross_section_per_fOhm_m2": 0.896, "the_bulk's_per_fOhm_m2": 1.81, "over_the_bulk's": 0.494, "quanta_with_the_chemical_potential_shifted_by_eV": {"-0.2": 12.2, "-0.1": 14.2, "+0.1": 12.8, "+0.2": 12.6}, "conductivity_over_the_bulk's_if_all_states_had_one_lifetime": 0.257}}, "density_of_states_at_the_chemical_potential_per_eV_and_atom_of_the_conductor": 1.55, "the_bulk's_density_of_states": 1.3}}, "agreement_on_the_conductance_per_area": {"[111]": {"range_across_methods_as_percent_of_their_mean": 18, "it_is": "below the bulk's in every method"}}, "inside_the_wire": {"about": "In r²SCAN. The shares of the conductance along [111] weigh each state by its projections on the atoms' spheres, which favour d orbitals.", "a_bond_joins_atoms_of_the_ideal_cut_within_A": 3.44, "percent_of_the_bulk's_bonds_lost": 23, "mean_change_in_a_bond's_length_percent": -2.2, "widest_distance_across_between_nuclei_A": 10.3, "percent_of_atoms_that_lost_a_bond": 63, "percent_of_the_conductance_on_those": 74}, "structure_in_r²SCAN": {"repeat_A": [[2.8655, 0.0, 0.0]], "currents'_directions": {"[111]": [1.0, 0.0, 0.0]}, "atoms_A": [["Ta", 0.0, 5.449, 9.44], ["Ta", 1.908, 6.778, 11.738], ["Ta", 0.958, 8.104, 9.44], ["Ta", 1.908, 2.795, 9.439], ["Ta", 0.957, 4.122, 7.141], ["Ta", 0.959, 4.121, 11.739], ["Ta", 1.907, 6.776, 7.139], ["Ta", 0.0, 9.42, 11.732], ["Ta", -0.001, 5.449, 14.02], ["Ta", 0.001, 9.415, 7.148], ["Ta", -0.003, 1.483, 11.732], ["Ta", 0.003, 5.452, 4.857], ["Ta", 0.0, 1.484, 7.149], ["Ta", 0.909, 8.026, 13.901], ["Ta", 1.956, 10.601, 9.44], ["Ta", 0.907, 0.298, 9.443], ["Ta", 1.958, 2.878, 4.976], ["Ta", 1.957, 2.873, 13.904], ["Ta", 0.909, 8.027, 4.975]], "their_moments_muB": [-0.02, 0.0, 0.0, 0.02, 0.02, 0.0, 0.0, 0.01, 0.0, 0.0, -0.01, -0.01, -0.01, -0.28, -0.28, 0.27, 0.27, 0.2, 0.2]}, "notes_on_the_results": {"doubts": ["It has moments in r²SCAN, unlike the bulk in these runs. r²SCAN tends to overestimate a metal's moments, so they may be too large or spurious.", "The methods differ by over half on the largest moment, which is part of their spread."]}, "run_times": ["r²SCAN relaxation of a bulk crystal, in VASP, 2 runs (1 atoms): 11 to 31 s each on 16 vCPUs (AMD EPYC, Intel Xeon).", "r²SCAN bands of a bulk crystal, in VASP (1 atoms): 319 s on 16 vCPUs (Intel Xeon).", "PBEsol relaxation of a bulk crystal, in VASP, 2 runs (1 atoms): 5 to 12 s each on 16 vCPUs (AMD EPYC, Intel Xeon).", "PBEsol bands of a bulk crystal, in VASP (1 atoms): 77 s on 16 vCPUs (AMD EPYC).", "RPBE relaxation of a bulk crystal, in VASP, 2 runs (1 atoms): 8 to 14 s each on 16 vCPUs (AMD EPYC).", "RPBE bands of a bulk crystal, in VASP (1 atoms): 88 s on 16 vCPUs (AMD EPYC).", "PBEsol bands with spin–orbit coupling of a bulk crystal, in VASP (1 atoms): 309 s on 16 vCPUs (Intel Xeon).", "PBEsol relaxation of a wire, in VASP, 2 runs (19 atoms): 218 to 427 s each on 32 vCPUs (AMD EPYC).", "r²SCAN relaxation of a wire, in VASP, 2 runs (19 atoms): 357 to 1,500 s each on 32 vCPUs (AMD EPYC).", "r²SCAN single point of a wire, in VASP, 5 runs (19 atoms): 545 to 1,853 s each on 32 vCPUs (AMD EPYC, Intel Xeon).", "r²SCAN bands of a wire, in VASP (19 atoms): 2,921 s on 32 vCPUs (AMD EPYC).", "r²SCAN single point of a bulk crystal, in VASP (1 atoms): 55 s on 16 vCPUs (AMD EPYC).", "PBEsol bands of a wire, in VASP (19 atoms): 1,441 s on 32 vCPUs (AMD EPYC).", "PBEsol single point of a wire, in VASP (19 atoms): 342 s on 32 vCPUs (AMD EPYC).", "PBEsol single point of a bulk crystal, in VASP (1 atoms): 21 s on 16 vCPUs (AMD EPYC).", "RPBE bands of a wire, in VASP (19 atoms): 1,381 s on 32 vCPUs (Intel Xeon).", "RPBE single point of a wire, in VASP (19 atoms): 482 s on 32 vCPUs (AMD EPYC).", "RPBE single point of a bulk crystal, in VASP (1 atoms): 16 s on 16 vCPUs (AMD EPYC).", "PBEsol bands with spin–orbit coupling of a wire, in VASP (19 atoms): 3,346 s on 32 vCPUs (AMD EPYC)."]}